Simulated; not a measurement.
{"formula": "La3Zn2Sn", "space_group": "P-3m1", "property": "orbital make-up of the electronic states", "method": {"name": "r²SCAN, with Löwdin's projections of the states", "program": "our DFT code", "known_error": "In our tests on 61 crystals, our DFT code and VASP agreed within 0.05 eV on a centre and 1 point on a share nine times in ten, but another choice of orbitals often changes a share by 10 to 60% of itself, and typically moves a centre by 0.1 eV, or by 0.3 for an early metal's d and 0.7 for a metal's p."}, "notes": ["Our DFT code projects the states on free atoms' orbitals, made orthogonal by Löwdin's method, and our own script averages over energy, so counts and shares are approximate.", "A shell's centre is the mean energy of the middle 80% of its filled states, over all its element's atoms, and its marks are the means around their 10% and 90% points. Its count includes its share of the bonds, so a formally empty shell has one too.", "In our tests against measurement (in arXiv:1505.05245 and arXiv:2007.11150), r²SCAN put the d states of Zn and Cd 1.6 to 3.2 eV too high.", "Energies are from the Fermi level, and states are counted down to −12 eV, or −17 for La 5d, Zn 3d, Sn 5s and Sn 5p. A shell may have gaps between its marks, so its centre is a mean and needn't be a level. Weight in a distant band can pull a mark far out, and the centre too.", "Densities of states are of both spins, and are converged to about 5%, except beside narrow peaks and in dips. Those at the Fermi level are averaged over about 0.1 eV, so beside a steep edge they take in its tail.", "The rest of the states lies in shells that aren't named, such as most elements' outer s, or in no orbital, as between the atoms. Most metals' empty p shells aren't projected on, so their neighbours' counts and shares take in part of that weight.", "The d shell of La is wide enough to take in part of the neighbours' states, so its weight in the filled states and at the Fermi level can be too high.", "The f shell of La is empty in the free atom, so its count is mixed in from other states, and its weight in the filled states and at the Fermi level depends much on the projection.", "These states are calculated without spin–orbit coupling, which would split Sn 5p."], "structure": {"cell": {"a": 5.402, "c": 13.413}, "sites": [["La", "2c", 0, 0, 0.2406], ["La", "2d", "1/3", "2/3", 0.0771], ["La", "2d", "1/3", "2/3", 0.5852], ["Zn", "1a", 0, 0, 0], ["Zn", "1b", 0, 0, 0.5], ["Zn", "2d", "1/3", "2/3", 0.8449], ["Sn", "2d", "1/3", "2/3", 0.3314]], "relaxed_in": "r²SCAN", "starting_structure": "a calculated one from the Alexandria database"}, "values": {"filled_shells": {"La 5d": {"electrons_per_atom": 2.5, "centre_eV": -1.66, "lower_mark_eV": -5.0, "upper_mark_eV": -0.2}, "La 4f": {"electrons_per_atom": 0.2, "centre_eV": -1.07, "lower_mark_eV": -3.7, "upper_mark_eV": -0.1}, "Zn 3d": {"electrons_per_atom": 9.9, "centre_eV": -7.19, "lower_mark_eV": -7.4, "upper_mark_eV": -7.0}, "Sn 5s": {"electrons_per_atom": 1.4, "centre_eV": -7.24, "lower_mark_eV": -7.6, "upper_mark_eV": -5.7}, "Sn 5p": {"electrons_per_atom": 2.9, "centre_eV": -1.83, "lower_mark_eV": -3.2, "upper_mark_eV": -0.9}}, "states_at_the_fermi_level_per_eV_per_atom": 0.86, "mean_states_per_eV_per_atom_in_ranges_from_the_fermi_level": {"−1.5 to 0 eV": 0.69, "−0.3 to 0 eV": 0.98, "0 to 0.3 eV": 0.71, "0 to 1.5 eV": 1.14}, "shares_at_the_fermi_level_percent": {"La 5d": 71, "La 4f": 7, "Sn 5p": 4, "Sn 5s": 1, "the rest": 16}, "states_at_the_fermi_level_per_eV_per_atom_of_its_element": {"La 5d": 1.23, "La 4f": 0.12, "Zn 3d": 0.012, "Sn 5s": 0.045, "Sn 5p": 0.22}}, "ground_state": {"method": "r²SCAN", "program": "our DFT code", "energy_above_hull_meV_per_atom": 70, "magnetic_order": "none"}, "notes_on_the_results": {"notes": ["Within 1.5 eV of the Fermi level the density of states, per eV and atom and averaged over about 0.1 eV, is highest (1.70) at +1.00 eV. Within 1.5 eV of the Fermi level it is lowest (0.40) at +0.45 eV."]}, "run_times": {"this_property": ["Our DFT code, r²SCAN single point with density of states (12 atoms, 192 k-points, 980-point k-mesh for the density of states): 29 s on 16 vCPUs (AMD EPYC)."]}}